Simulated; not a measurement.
{"formula": "Y3CoAu", "space_group": "C2/m", "property": "orbital make-up of the electronic states", "method": {"name": "r²SCAN, with Löwdin's projections of the states", "program": "our DFT code", "known_error": "In our tests on 61 crystals, our DFT code and VASP agreed within 0.05 eV on a centre and 1 point on a share nine times in ten, but another choice of orbitals often changes a share by 10 to 60% of itself, and typically moves a centre by 0.1 eV, or by 0.3 for an early metal's d and 0.7 for a metal's p."}, "notes": ["Our DFT code projects the states on free atoms' orbitals, made orthogonal by Löwdin's method, and our own script averages over energy, so counts and shares are approximate.", "A shell's centre is the mean energy of the middle 80% of its filled states, over all its element's atoms, and its marks are the means around their 10% and 90% points. Its count includes its share of the bonds, so a formally empty shell has one too.", "Energies are from the Fermi level, and states are counted down to −12 eV, or −17 for Y 4d. A shell may have gaps between its marks, so its centre is a mean and needn't be a level. Weight in a distant band can pull a mark far out, and the centre too.", "Densities of states are of both spins, and are converged to about 5%, except beside narrow peaks and in dips. Those at the Fermi level are averaged over about 0.1 eV, so beside a steep edge they take in its tail.", "The rest of the states lies in shells that aren't named, such as most elements' outer s, or in no orbital, as between the atoms. Most metals' empty p shells aren't projected on, so their neighbours' counts and shares take in part of that weight.", "The d shell of Y is wide enough to take in part of the neighbours' states, so its weight in the filled states and at the Fermi level can be too high.", "These states are calculated without spin–orbit coupling, which would split Au 5d.", "The remaining notes are on the crystal's structure and ground state.", "r²SCAN puts the magnetic metals Cr, Fe and Co too low in energy beside many of their compounds, so one that has been made can seem unstable, most of all where that element is among its competing phases.", "r²SCAN can give a metal moments that are too large, or that the real one lacks, and can choose the wrong order."], "caution": "The crystal's structure or ground state is in some doubt; see the notes after the results.", "values": {"filled_shells": {"Y 4d": {"electrons_per_atom": 2.1, "centre_eV": -1.68, "lower_mark_eV": -4.5, "upper_mark_eV": -0.2}, "Co 3d": {"electrons_per_atom": 7.9, "centre_eV": -1.8, "lower_mark_eV": -2.9, "upper_mark_eV": -0.7}, "Au 5d": {"electrons_per_atom": 9.6, "centre_eV": -5.06, "lower_mark_eV": -5.6, "upper_mark_eV": -4.2}}, "states_at_the_fermi_level_per_eV_per_atom": 0.89, "mean_states_per_eV_per_atom_in_ranges_from_the_fermi_level": {"−1.5 to 0 eV": 0.95, "−0.3 to 0 eV": 0.82, "0 to 0.3 eV": 0.96, "0 to 1.5 eV": 1.07}, "shares_at_the_fermi_level_percent": {"Y 4d": 66, "Co 3d": 16, "Au 5d": 2, "the rest": 17}, "states_at_the_fermi_level_per_eV_per_atom_of_its_element": {"Y 4d": 0.97, "Co 3d": 0.69, "Au 5d": 0.075}}, "structure": {"cell": {"a": 10.069, "b": 6.351, "c": 8.438, "beta": 116.17}, "sites": [["Y", "4i", 0.0193, 0, 0.2215], ["Y", "4i", 0.2909, 0, 0.665], ["Y", "4i", 0.3199, 0, 0.1433], ["Co", "4g", 0, 0.3215, 0], ["Au", "4h", 0, 0.2741, 0.5]], "relaxed_in": "r²SCAN", "starting_structure": "a calculated one from the Alexandria database"}, "ground_state": {"method": "r²SCAN", "program": "our DFT code", "energy_above_hull_meV_per_atom": 127, "magnetic_order": "antiferromagnetic", "kind_of_order_is_decided_in_this_method": false}, "notes_on_the_results": {"notes": ["Within 1.5 eV of the Fermi level the density of states, per eV and atom and averaged over about 0.1 eV, is highest (1.40) at −1.45 eV. Within 1.5 eV of the Fermi level it is lowest (0.73) at +1.30 eV.", "The remaining notes are on the crystal's structure and ground state.", "The magnetic order is undecided, since the lowest states are too close to rank with confidence."]}, "run_times": {"this_property": ["Our DFT code, r²SCAN single point with density of states (20 atoms, 120 k-points, 792-point k-mesh for the density of states, spin-polarised): 12 min on 16 vCPUs (AMD EPYC)."]}}